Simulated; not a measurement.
{"formula": "Ta2O5", "space_group": "C2/c", "property": "point defect", "of": {"defect": "interstitial Cr"}, "method": {"name": "r²SCAN supercell at one k-point, searched from several starting structures in PBEsol, corrected for its size, and set against HSE06's band edges, with the energies of the states that are stable or nearly so from a larger supercell of 168 atoms", "program": "VASP 6.6.1, with our DFT code for the band edges and the permittivity, and pydefect 0.10.1 for the correction", "known_error": "Twenty-nine levels of Ti to Cu, nearly all in tetrahedral semiconductors, were 0.2 eV from measured ones on average, but both in gaps of over 3.5 eV were 0.8 too high; formation energies were 0.5 eV off for Schottky and Frenkel pairs, nearly all in halides, and a like calculation of neutral oxygen vacancies was 0.8 eV off; those tests had no larger supercell."}, "notes": ["Charges from +6 to 0 were calculated, in a supercell of 70 atoms whose images lie 9.7 Å apart. There, at one mean-value k-point, away from Γ, VASP relaxed 63 defect structures with PBEsol, and then, with r²SCAN, the best at each charge that the defect held. A relaxation stops, often at its first step in the second functional, once it is predicted to gain under 4 meV more in the first or 8 meV in the second, and that gain is counted. One that runs out of steps may have up to 50 meV left. The size correction (after Kumagai and Oba) uses a static permittivity of 20 to 47 by axis.", "The remaining notes are on the crystal's structure and ground state.", "In a wide-gap oxide of Ti, V, Nb, Ta, Mo or W, the gap in r²SCAN is typically 0 to 15% below the measured edge of absorption, by our tests."], "structure": {"cell": {"a": 12.82, "b": 4.867, "c": 5.534, "beta": 103.83}, "sites": [["Ta", "8f", 0.1403, 0.2463, 0.2653], ["O", "4e", 0, 0.1032, 0.25], ["O", "8f", 0.1103, 0.4452, 0.975], ["O", "8f", 0.2049, 0.0707, 0.6276]], "relaxed_in": "r²SCAN", "starting_structure": "a calculated one from the Open Quantum Materials Database"}, "values": {"host_band_gap_eV": 4.69, "stable_charges": null, "transition_levels": [{"charges": "+6/+5", "above_valence_band_eV": null, "below_conduction_band_eV": null}, {"charges": "+5/+4", "above_valence_band_eV": null, "below_conduction_band_eV": null}, {"charges": "+4/+3", "above_valence_band_eV": 1.38, "below_conduction_band_eV": 3.32}, {"charges": "+3/+2", "above_valence_band_eV": 3.91, "below_conduction_band_eV": 0.78}, {"charges": "+2/+1", "above_valence_band_eV": 4.04, "below_conduction_band_eV": 0.66}, {"charges": "+1/0", "above_valence_band_eV": 4.29, "below_conduction_band_eV": 0.4}], "formation_energy_with_fermi_level_at_valence_band_top_eV": {"+6": null, "+5": null, "+4": -11.93, "+3": -10.55, "+2": -6.64, "+1": -2.61, "0": 1.68}, "formation_energy_with_fermi_level_in_mid_gap_eV": -3.52, "growth_for_these_energies": {"favours_the_defect": "most", "chemical_potentials_from_elements_at_0_K_eV": {"Cr": 0.0}, "in_equilibrium_with": ["elemental Cr"]}, "unpaired_electrons": {"+6": 0, "+5": 1, "+4": 2, "+3": 3, "+2": 2, "+1": 1, "0": 0}, "capture_of_a_carrier": {"charge_before": 4, "captures": "electron", "zero_phonon_line_eV": 3.32, "relaxation_energy_eV": 1.09, "mean_phonon_energy_meV": 73, "huang_rhys_factor": null, "classical_barrier_to_nonradiative_capture_eV": null, "emission_peak_if_radiative_eV": 2.22, "emission_width_at_300_K_eV": 0.71}}, "ground_state": {"method": "r²SCAN", "program": "our DFT code", "energy_above_hull_meV_per_atom": 0, "magnetic_order": "none"}, "notes_on_the_results": {"notes": ["Aligned by the mean electrostatic potential, HSE06's valence-band top lies 0.72 eV below r²SCAN's, and its conduction-band bottom 0.33 eV above r²SCAN's, whose gap is 3.64 eV with the supercell's settings. These values leave out spin–orbit coupling, which narrows the ground state's gap by 0.04 eV. Unless it is said below, a deep level stays put while those edges move, so its depth changes by that edge's shift.", "With r²SCAN, VASP also relaxed the states that are stable or nearly so in a larger supercell, of 168 atoms whose images lie 12.8 Å apart, and corrected them likewise. That changed their energies by +0.54 eV at +6, +0.25 eV at +4, +0.13 eV at +3, +0.05 eV at +2, +0.01 eV at +1 and +0.05 eV at 0. The results include those changes, while the structures, the relaxation that follows a capture and the energy of any state that wasn't run there are the first cell's. Counting from the valence-band top, the first cell alone gave (+6/+5) at 0.61 eV; (+5/+4) at 1.08 eV; (+4/+3) at 1.50 eV; (+3/+2) at 3.99 eV; (+2/+1) at 4.08 eV; (+1/0) at 4.25 eV. Not all of that is settled. A still larger cell might move (+6/+5), (+5/+4), (+4/+3) and the formation energy by up to as much again, either way.", "Not every state passed its checks in the larger supercell: at a charge of +5, not every run there finished and came to rest. So that cell gives no settled energy at a charge of +5. Any figure for that charge is only rough, and takes its change from the nearest states that passed, as +0.39 eV at +5. That leaves the list of stable charges and the levels (+6/+5) and (+5/+4) unsettled.", "At so high a charge as +6 and +4, a cell of twice the volume isn't known to be more accurate than the first, so what rests on its change there is less sure.", "At a charge of +4, with two unpaired electrons and 89% of the atoms' spin on one Cr, it has 6 O at 1.77 to 2.15 Å. At a charge of +3, with three unpaired electrons and 95% of the atoms' spin on one Cr, it has 6 O at 1.93 to 2.05 Å. At a charge of +5, with one unpaired electron and 79% of the atoms' spin on one Cr, it has 5 O at 1.68 to 1.99 Å. At a charge of +2, with two unpaired electrons and 81% of the atoms' spin on one Cr, it has 6 O at 1.96 to 2.06 Å. At a charge of +6, it has 4 O at 1.66 to 1.81 Å.", "At a charge of +4 the defect can capture an electron from the conduction-band bottom, which frees 3.32 eV. The atoms then move, by 3.0 amu^½ Å in mass-weighted distance, and give 1.09 eV to phonons, so the emission peaks at 2.22 eV. Of that relaxation, 0.25 eV is the correction for the cell's size, mostly for the ions' polarisation beyond it. The motion and its forces are only those within the cell. By the forces that set off that motion, the phonons' mean energy is 73 meV. That makes the band 0.66 eV wide at half its height in the cold, and 0.71 eV at 300 K. The classical barrier to capture and the Huang–Rhys factor are too sensitive to the small forces that were left on the initial structure to be given. Any error in HSE06's gap passes into these energies. Stiff modes rule the phonons' mean energy, so a Huang–Rhys factor made from it would be a lower bound. This isn't the light of a transition within Cr's own d or f shells, which wasn't calculated. In our tests in GaN, this method's emission peaks were 0.15 to 0.9 eV too low.", "At a charge of +4 at least one starting structure didn't settle, or rearranged the whole cell, and is left out. Where Cr has a partly filled d or f shell, its levels are less sure, since r²SCAN misplaces such a shell. No run was made at a negative charge, since the search stops where PBEsol shows no level of the defect's own for more electrons, so such a state isn't ruled out. At a charge of +6 the correction for the cell's size is 3.0 eV. It takes the charge as a point, and hasn't been tested here at so high a charge, so what rests on that state is less sure than usual.", "This method gives each carrier all of its band edge's move from r²SCAN to HSE06, or none of it, though a carrier may really take a part. Carriers that several atoms near the defect share, or that spread widely only in the larger supercell, are given none, which may leave the calculated state too low at a charge of +6 and +5. So the energy at a charge of +6 turns on that, and isn't settled. That leaves the list of stable charges and the level (+6/+5) unsettled.", "These numbers aren't settled, and are only for information. The charges that came out stable are +6, +5, +4, +3, +2, +1 and 0. With the Fermi level at the valence-band top, the formation energy came out at −13.33 eV at a charge of +6 and −12.86 eV at +5. Counted from the valence-band top, the runs put the level (+6/+5) at 0.47 eV and the level (+5/+4) at 0.93 eV.", "With the Fermi level less than 3.52 eV above the valence-band top its energy is below zero, so it would form until it had pushed the Fermi level back.", "The size correction reaches 3.0 eV in the first supercell, so the energy at a charge of +6, +5 and +4 is less sure. By this method, the last hole at a charge of +6 is bound hardly more deeply, if at all, than one that traps itself in the perfect crystal, which gains 0.51 eV with its self-interaction avoided. So it may belong or pass to the host, and that charge may not be stable. The charge +2 is stable by only 0.06 eV, which is within this method's error, so it may not be stable at all. Its structure at a charge of +1 and 0 isn't described here, and may differ by bonds that are broken or made. Only its likeliest places were calculated, so a lower one may have been missed. Only the nearest neighbours are listed, so longer bonds may be left out. In such a compound of Ta, HSE06's gap may be too wide as well as too narrow, and the levels' depths err with it. The edges' error also passes into the formation energies of charged states, and of those with a shallow or localised carrier."]}, "run_times": {"this_property": ["Our DFT code, r²SCAN single point (14 atoms, 60 k-points): 4 s on 4 vCPUs (AMD EPYC).", "Our DFT code, HSE06 single point with band energies (14 atoms, 36 k-points, bands at 7 k-points): 61 s on 16 vCPUs (AMD EPYC).", "Our DFT code, r²SCAN single point with band energies (14 atoms, 120 k-points, bands at 4 k-points): 8 s on 4 vCPUs (AMD EPYC).", "Our DFT code, r²SCAN DFPT Γ-point phonons, permittivity and Born charges with their ground state (14 atoms, 60 k-points, further k-points of its own for the field's response): 23 s on 16 vCPUs (AMD EPYC).", "pydefect, finite-size charge corrections, 61 runs: 2 to 3 s each on 4 vCPUs (AMD EPYC), summing to 2.5 min.", "Its runs, timed or not, include those on the perfect crystal, and any on an element, but not those behind its hull of competing phases."]}}